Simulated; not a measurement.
{"formula": "Rb4Y3ScTe8", "space_group": "R-3m", "property": "electric field gradients and quadrupole couplings", "method": {"name": "r²SCAN+rVV10", "program": "dft", "known_error": "In our tests on 74 crystals, 83 quadrupole couplings of various elements lay typically 10% from the measured ones, and within 25% four times in five, though small ones can be far off."}, "notes": ["The gradients are for atoms at rest. Vzz is the tensor's principal value of largest size. A coupling is the size of eQVzz/h, for the isotope's tabulated quadrupole moment Q (Stone, IAEA, INDC(NDS)-0833, 2021). A site's number counts its element's sites in the structure's order.", "Spin–orbit coupling is left out, which can move the gradients at and beside Te. In our tests it moved some heavy elements' by next to nothing, and Bi's in Bi₂Se₃ by over half.", "The remaining notes are on the crystal's structure and ground state.", "The gap in r²SCAN+rVV10 is typically 20 to 30% too narrow, by our tests.", "With spin–orbit coupling a gap in r²SCAN+rVV10 is usually too narrow, so it needn't be nearer the real one than the gap without."], "values": {"sites": {"Rb1": {"Vzz_1e21_V_per_m2": -3.42, "asymmetry": 0.0, "isotope": "87Rb", "quadrupole_coupling_size_MHz": 11.0, "highest_NQR_line_MHz": 5.52}, "Rb2": {"Vzz_1e21_V_per_m2": -3.83, "asymmetry": 0.12, "isotope": "87Rb", "quadrupole_coupling_size_MHz": 12.4, "highest_NQR_line_MHz": 6.2}, "Y": {"Vzz_1e21_V_per_m2": 0.64, "asymmetry": 0.27}, "Sc": {"Vzz_1e21_V_per_m2": -0.105, "asymmetry": 0.0, "Vzz_axis": "along c", "isotope": "45Sc", "quadrupole_coupling_size_MHz": 0.561, "highest_NQR_line_MHz": 0.12}, "Te1": {"Vzz_1e21_V_per_m2": 0.196, "asymmetry": 0.0}, "Te2": {"Vzz_1e21_V_per_m2": 5.49, "asymmetry": 0.05}}}, "structure": {"cell": {"a": 8.889, "c": 25.277}, "sites": [["Rb", "3a", 0, 0, 0], ["Rb", "9e", 0.5, 0, 0], ["Y", "9d", 0.5, 0, 0.5], ["Sc", "3b", 0, 0, 0.5], ["Te", "6c", 0, 0, 0.2345], ["Te", "18h", 0.1616, 0.8384, 0.566]], "relaxed_in": "r²SCAN+rVV10", "starting_structure": "a calculated one from the Alexandria database"}, "ground_state": {"method": "r²SCAN+rVV10", "program": "dft", "energy_above_hull_meV_per_atom": 6, "magnetic_order": "none"}, "run_times": {"this_property": ["r²SCAN+rVV10 single point with electric field gradients (16 atoms, 108 k-points): 18 s on 16 vCPUs (Intel Xeon)."]}}